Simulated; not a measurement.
{"formula": "Rb3Bi2UTe6", "space_group": "C2/m", "property": "effective masses", "method": {"name": "r²SCAN+rVV10 without spin–orbit coupling or phonons, as the bare bands' conductivity masses, averaged over each edge's carriers at 300 K", "program": "The DFT code and BoltzTraP2 26.3.1", "known_error": "We have no test on magnets or on bands as narrow as its holes', whose masses depend strongly on the functional, and whose real carriers often hop as small polarons."}, "notes": ["A carrier's mass is the harmonic mean over directions.", "The distance to the next band is the least at one k-point, among the states within 0.1 eV of the edge.", "The masses are averaged over magnetic domains.", "The moments are held in their order, which a real crystal may have lost at 300 K. Another order, even of nearly the same energy, can halve or double a heavy mass.", "Values are capped at 50 mₑ. A heavier mass is only rough, and the interpolation's noise can make it far too light.", "In reality an actinide's 5f bands are much changed by spin–orbit coupling and by correlation, which are left out, so the figures for any edge that is made of them are only a rough guide.", "The remaining notes are on the crystal's structure and ground state.", "A partly filled 5f shell has several states in r²SCAN, and a calculation can end in one that is up to 0.1 eV per atom above the lowest, with another gap and another ranking of the magnetic orders.", "The ground state's moments on uranium are the spins alone, without the orbital moments that spin–orbit coupling brings. The real moments on uranium, and their order, may be quite different, or they may vanish.", "With moments on an open 5f shell, the gap in r²SCAN+rVV10 was typically one to two thirds of HSE06's in our tests, both without spin–orbit coupling, which may narrow them.", "With spin–orbit coupling a gap in r²SCAN+rVV10 is usually too narrow, so it needn't be nearer the real one than the gap without.", "r²SCAN+rVV10 can choose the wrong magnetic order, or give one to a crystal that really has none."], "caution": "Some of these results are doubtful; see the notes after them.", "structure": {"cell": {"a": 7.967, "b": 13.799, "c": 8.847, "beta": 107.47}, "sites": [["Rb", "2a", 0, 0, 0], ["Rb", "4g", 0, 0.3334, 0], ["Bi", "4h", 0, 0.1667, 0.5], ["U", "2d", 0, 0.5, 0.5], ["Te", "4i", 0.2326, 0, 0.7056], ["Te", "8j", 0.2365, 0.332, 0.7057]], "relaxed_in": "r²SCAN+rVV10", "starting_structure": "a calculated one from the Alexandria database"}, "values": {"electron_mass_mₑ": 0.6, "electron_masses_by_direction_mₑ": {"along a": 0.4, "along b": 0.41, "normal to the ab plane": 17}, "electron_density_of_states_mass_mₑ": 1.1, "effective_density_of_conduction_states_at_300_K_per_cm3": 2.9e+19, "distance_to_the_next_conduction_band_of_its_spin_eV": 0.17, "hole_mass_mₑ": 38, "hole_masses_by_direction_mₑ": {"along b": 21, "along a": 33, "normal to the ab plane": "over 50"}, "hole_density_of_states_mass_mₑ": 14, "effective_density_of_valence_states_at_300_K_per_cm3": 1.3e+21, "distance_to_the_next_valence_band_of_its_spin_eV": 0.04}, "ground_state": {"method": "r²SCAN+rVV10", "program": "dft", "energy_above_hull_meV_per_atom": 1, "magnetic_order": "antiferromagnetic"}, "notes_on_the_results": {"notes": ["Spin–orbit coupling, which is left out, takes much of r²SCAN+rVV10's gap, so the real masses may be far from these, and even several times lighter.", "Holes: 20.7 mₑ along b, 32.6 along a and 1200 normal to the ab plane, with a harmonic mean of 37.6. Their density-of-states mass, with all bands and valleys, is 13.6 mₑ. At the edge's own wavevector, the next band of its spin lies 0.06 eV lower. Among the states within 0.1 eV of the edge, that vertical distance falls to about 0.04 eV.", "The gap of these bands, 0.63 eV, is well under HSE06's, 1.50, so their edges may be other states than the real ones, or have other shapes.", "The magnetic cell is twice as large as the crystal's primitive cell. That folds the bands, so the next band can be the same one, brought from another wavevector."]}, "run_times": {"this_property": ["r²SCAN+rVV10 single point with band energies, 5 runs (24 atoms, 48 k-points, spin-polarised): from 3.1 min (bands at 37 k-points) to 8.3 min (bands at 264 k-points) on 16 vCPUs (Intel Xeon), summing to 30 min.", "BoltzTraP2, band interpolation and Boltzmann transport (24 atoms, 14 bands, 525 irreducible k-points): 6 s on 4 vCPUs (AMD EPYC).", "Together these used 7.9 vCPU-hours."]}}